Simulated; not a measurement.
{"material": "amorphous SiO₂/largely crystalline HfO₂ with an oxide layer of 50% Mo and 50% Yb", "family": "dipole layers between amorphous silica and largely crystalline hafnia", "design": {"dopant": "Yb", "codopant": "Mo", "share": 50}, "added_cations_1e14_per_cm2": {"Mo": 3.63, "Yb": 3.63}, "method": "Learned potentials made this structure. NEP89 quenched the two films, and PET-MAD relaxed them, and then, with every mass set to 25 u, melted the middle of the stack at 5000 K, held it at 3200 K for 4.5 ps, cooled it to 1400 K in 9 ps and then to 100 K, and relaxed it. r²SCAN in VASP at 420 eV (PAW, Γ point, dipole correction) then relaxed it for up to 12 steps, towards 0.12 eV/Å. Atoms tagged 0 stayed where the potentials put them, and those tagged 2 moved as one body. A threshold shift is the vacuum step of a blank, which is the same stack with a layer of HfO₂, less this stack's. The learned potential is poor for open 4f shells, so it melted Lu in place of Yb, and only the DFT relaxation tells the two apart. There Yb is trivalent, with its 4f electrons held in the core, so their levels are left out of the gap. Our DFT code has no PAW file of Eu, Gd or Yb with 4f in the core, so VASP calculated these cells. The undoped ones are our DFT code's.", "check_against_measurements": "This method missed its check: for six elements, differences between mean shifts were 0.32 V off, where 0.25 was allowed and predicting no change gives 0.44. That supports a large change's direction, and not its size. The other quantities are unchecked. No measured shift was compared for Mo. No measured shift was compared for Yb.", "limits": "There is no silicon channel, gate metal or fixed charge, and the layer was put at the interface by hand. The potentials have no explicit long-range electrostatics. PET-MAD's energies favour large dipoles more than r²SCAN's do, so it probably exaggerates differences between layers. The slab's free faces can set its gap. The melt's height is fixed by an assumed volume for each oxide, which the added thickness mostly repeats.", "note": "This is one small glass. Its step scatters from glass to glass by 0.6 to 1.2 V, depending on the layer, so only the mean of many is a prediction. A state's shares are of its weight inside VASP's PAW spheres, and another division would give other shares.", "zero_of_the_shifts": "The blank only adds HfO₂ to HfO₂, which should shift nothing, yet its vacuum step lies 0.26 ± 0.05 V from that of the stack with no layer, for an unknown cause. So the zero of these shifts is unsure by about that much, and those from the blank were mostly more negative than the measured ones. This layer's mean shift is negative from the blank and positive from the stack with no layer, so the calculation doesn't show which way it moves a threshold.", "threshold_shift_of_all_cells_V": {"mean": -0.118, "standard_error": 0.078, "cells": 128, "mean_from_the_stack_with_no_layer": 0.147}, "r2SCAN": {"vacuum_step_hafnia_less_silica_eV": -0.397, "slab_gap_eV": 1.6, "highest_filled_state_shares": {"Si": 0.0, "O": 0.93, "Hf": 0.07, "Mo": 0.0, "Yb": 0.0}, "lowest_empty_state_shares": {"Si": 0.02, "O": 0.27, "Hf": 0.0, "Mo": 0.7, "Yb": 0.0}, "threshold_shift_V": -1.129, "largest_force_left_eV_per_angstrom": 0.212, "dopants": {"Mo": {"effective_coordination_number": 3.85, "oxygen_bond_angstrom": 1.788, "share_of_its_oxygens_on_Si": 0.18, "share_of_its_oxygens_on_Hf": 0.41}, "Yb": {"effective_coordination_number": 5.7, "oxygen_bond_angstrom": 2.226, "share_of_its_oxygens_on_Si": 0.22, "share_of_its_oxygens_on_Hf": 0.7}}, "Si_O_Si_bridges": 43, "oxygens_on_one_Si": 10, "O_O_bonds": 0}, "structure_from_the_learned_potentials": {"cell_angstrom": [10.5, 10.5, 30.0], "elements": "Si Si O O Si O Si O Si Si O O O O O O Si O O Si O O Si O O O O O Si O O O O Si O O Si Si O O Si O Si Si O O Si Si O O O O O O Si O O O O O O O Si O O Si O Si Si O O Si O O O Hf Hf O Hf Hf O Hf Hf O O O O O O Hf O O O O O O O O O Hf Hf O O O Hf Hf O O O Hf O O O O Hf O Hf O O Hf Hf O Hf Hf Hf Hf O O O O O Hf O Hf O O O O O Hf O O O Hf O O Mo O O O O Yb O O Yb O Mo O O Yb O Mo O O Mo O Yb O O O", "tags": "10101111000111100010000110110000000110011110001110101001110001100001000111221222111212212211122122212112111212222121112212112121112222112121112211111111111111111111111111", "positions_angstrom": [[1.611, 6.11, 13.007], [3.743, 7.962, 6.186], [0.821, 9.205, 17.455], [6.683, 7.696, 8.081], [10.097, 4.954, 10.809], [1.224, 7.89, 9.491], [0.619, 8.935, 14.172], [2.699, 5.608, 9.21], [7.82, 4.75, 7.239], [2.595, 2.684, 7.516], [5.491, 1.182, 6.353], [2.365, 0.644, 12.308], [5.325, 4.827, 12.842], [8.866, 6.278, 16.252], [1.708, 9.871, 14.976], [7.615, 5.301, 8.758], [2.109, 6.927, 8.496], [10.08, 1.79, 8.352], [6.525, 6.772, 10.522], [6.416, 6.373, 8.966], [4.412, 10.348, 8.315], [3.906, 3.559, 7.835], [4.159, 0.345, 6.778], [9.397, 3.656, 14.977], [4.913, 8.436, 12.97], [9.396, 4.462, 7.076], [3.352, 3.087, 12.412], [5.927, 10.045, 10.637], [6.806, 7.455, 6.47], [1.114, 6.364, 7.364], [6.284, 1.548, 8.849], [2.072, 2.208, 8.952], [2.573, 7.153, 5.334], [4.028, 4.717, 8.956], [5.128, 5.672, 8.303], [0.038, 3.464, 10.354], [10.112, 7.501, 9.424], [6.64, 1.864, 7.284], [7.368, 5.939, 6.214], [3.017, 5.796, 12.234], [3.632, 1.57, 12.005], [1.314, 7.666, 13.387], [0.746, 0.68, 12.23], [9.496, 8.738, 6.542], [3.752, 9.564, 5.886], [1.523, 3.654, 6.842], [2.334, 5.797, 15.859], [0.545, 2.128, 9.586], [4.45, 4.265, 10.431], [0.493, 5.216, 5.146], [8.582, 5.235, 11.339], [6.892, 3.44, 7.006], [0.5, 5.456, 12.052], [9.544, 8.254, 8.103], [1.056, 6.641, 5.772], [10.254, 5.876, 9.486], [9.056, 7.79, 10.64], [0.401, 0.923, 10.671], [3.296, 7.754, 7.751], [2.926, 1.389, 6.625], [8.011, 1.134, 6.886], [0.101, 9.87, 12.906], [4.043, 4.533, 11.992], [10.473, 7.84, 5.589], [5.292, 7.533, 5.854], [9.605, 1.288, 6.858], [10.063, 10.273, 6.476], [5.193, 0.576, 9.539], [0.107, 3.94, 6.138], [7.954, 8.522, 5.999], [10.096, 2.412, 5.75], [7.967, 6.757, 11.36], [0.705, 2.094, 21.104], [7.181, 0.3, 17.342], [1.992, 4.028, 23.037], [8.712, 0.527, 24.419], [1.941, 8.983, 19.351], [4.71, 7.533, 22.843], [3.465, 0.529, 24.428], [6.126, 2.278, 23.318], [0.562, 7.564, 19.185], [10.186, 0.462, 20.734], [1.827, 0.203, 16.777], [9.962, 4.031, 22.832], [5.692, 0.573, 19.129], [9.961, 0.53, 22.836], [4.761, 2.282, 24.795], [6.064, 9.321, 21.114], [4.711, 0.533, 22.84], [0.878, 5.779, 23.318], [8.729, 0.932, 15.102], [0.855, 9.394, 21.106], [5.958, 2.24, 21.271], [9.96, 7.53, 22.833], [1.991, 7.531, 23.038], [3.512, 9.449, 20.604], [10.009, 2.282, 24.792], [7.569, 9.28, 24.842], [7.568, 5.775, 24.847], [10.086, 7.582, 17.318], [6.126, 9.279, 23.32], [8.204, 5.931, 21.333], [3.228, 1.766, 17.678], [2.318, 2.279, 24.854], [4.776, 7.705, 20.555], [4.89, 7.773, 16.924], [3.434, 9.606, 17.612], [2.319, 9.28, 24.853], [3.212, 7.256, 19.301], [3.463, 7.529, 24.43], [7.24, 0.529, 23.027], [4.711, 4.036, 22.843], [1.991, 0.529, 23.04], [0.712, 1.824, 16.148], [0.878, 2.279, 23.322], [3.442, 2.163, 20.742], [1.896, 2.424, 19.397], [0.521, 5.917, 21.084], [10.01, 9.275, 24.793], [8.714, 7.526, 24.419], [4.472, 3.785, 17.554], [7.567, 2.277, 24.841], [4.672, 0.588, 20.852], [7.385, 9.539, 19.21], [0.877, 9.278, 23.321], [5.038, 0.523, 17.232], [7.241, 4.029, 23.028], [8.48, 0.788, 19.7], [6.907, 4.818, 14.925], [3.519, 6.934, 15.712], [7.237, 7.527, 23.035], [3.463, 4.029, 24.429], [10.01, 5.776, 24.79], [8.714, 4.026, 24.417], [3.309, 4.221, 19.286], [1.161, 0.542, 19.035], [4.76, 5.78, 24.804], [0.699, 3.76, 18.805], [2.318, 5.78, 24.849], [4.79, 3.865, 20.743], [5.551, 5.608, 17.285], [5.341, 5.819, 21.029], [4.762, 9.282, 24.799], [6.124, 5.777, 23.326], [1.664, 5.374, 14.447], [3.004, 4.476, 16.46], [5.792, 9.841, 12.495], [7.556, 7.252, 12.811], [7.924, 3.993, 17.4], [5.838, 3.568, 19.095], [5.416, 9.522, 15.954], [5.921, 6.514, 13.811], [5.631, 2.368, 16.744], [9.091, 6.287, 18.904], [1.572, 5.618, 19.102], [0.214, 1.962, 13.114], [10.003, 2.1, 14.836], [4.183, 1.397, 10.494], [9.914, 8.559, 15.218], [7.332, 2.218, 18.432], [7.198, 9.945, 13.457], [7.354, 5.392, 16.482], [6.538, 7.351, 15.793], [1.22, 6.307, 16.932], [9.427, 6.824, 20.589], [8.769, 8.62, 20.435], [7.763, 9.433, 15.739], [8.429, 8.678, 17.679], [5.798, 8.169, 18.774], [4.846, 0.85, 12.912]]}, "structure_after_r2SCAN": {"cell_angstrom": [10.5, 10.5, 30.0], "elements": "Si Si O O Si O Si O Si Si O O O O O O Si O O Si O O Si O O O O O Si O O O O Si O O Si Si O O Si O Si Si O O Si Si O O O O O O Si O O O O O O O Si O O Si O Si Si O O Si O O O Hf Hf O Hf Hf O Hf Hf O O O O O O Hf O O O O O O O O O Hf Hf O O O Hf Hf O O O Hf O O O O Hf O Hf O O Hf Hf O Hf Hf Hf Hf O O O O O Hf O Hf O O O O O Hf O O O Hf O O Mo O O O O Yb O O Yb O Mo O O Yb O Mo O O Mo O Yb O O O", "tags": "10101111000111100010000110110000000110011110001110101001110001100001000111221222111212212211122122212112111212222121112212112121112222112121112211111111111111111111111111", "positions_angstrom": [[1.826, 5.994, 12.893], [3.743, 7.962, 6.186], [1.412, 8.892, 17.248], [6.683, 7.696, 8.081], [10.145, 4.934, 10.822], [1.223, 7.898, 9.479], [0.97, 8.813, 14.042], [2.704, 5.608, 9.213], [7.82, 4.75, 7.239], [2.595, 2.684, 7.516], [5.491, 1.182, 6.353], [2.541, 0.522, 12.201], [5.48, 4.766, 12.8], [9.365, 6.064, 16.08], [2.096, 9.739, 14.793], [7.615, 5.301, 8.758], [2.109, 6.927, 8.496], [10.08, 1.79, 8.352], [6.547, 6.754, 10.526], [6.416, 6.373, 8.966], [4.412, 10.348, 8.315], [3.906, 3.559, 7.835], [4.159, 0.345, 6.778], [9.75, 3.439, 15.04], [5.067, 8.349, 12.963], [9.396, 4.462, 7.076], [3.52, 3.005, 12.432], [5.993, 9.979, 10.603], [6.806, 7.455, 6.47], [1.114, 6.364, 7.364], [6.284, 1.548, 8.849], [2.072, 2.208, 8.952], [2.573, 7.153, 5.334], [4.028, 4.717, 8.956], [5.128, 5.672, 8.303], [0.03, 3.429, 10.358], [10.113, 7.494, 9.426], [6.64, 1.864, 7.284], [7.368, 5.939, 6.214], [3.176, 5.691, 12.049], [3.794, 1.491, 12.003], [1.633, 7.56, 13.235], [0.93, 0.576, 12.166], [9.496, 8.738, 6.542], [3.752, 9.564, 5.886], [1.523, 3.654, 6.842], [2.861, 5.535, 15.665], [0.554, 2.104, 9.59], [4.539, 4.182, 10.371], [0.493, 5.216, 5.146], [8.641, 5.239, 11.37], [6.892, 3.44, 7.006], [0.611, 5.381, 12.039], [9.544, 8.254, 8.103], [1.056, 6.641, 5.772], [10.281, 5.868, 9.501], [9.054, 7.78, 10.635], [0.463, 0.876, 10.648], [3.296, 7.754, 7.751], [2.926, 1.389, 6.625], [8.011, 1.134, 6.886], [0.328, 9.74, 12.824], [4.209, 4.431, 11.944], [10.473, 7.84, 5.589], [5.292, 7.533, 5.854], [9.605, 1.288, 6.858], [10.063, 10.273, 6.476], [5.248, 0.524, 9.538], [0.107, 3.94, 6.138], [7.954, 8.522, 5.999], [10.096, 2.412, 5.75], [7.981, 6.741, 11.376], [1.301, 1.759, 20.887], [7.681, -0.001, 17.165], [2.64, 3.728, 22.809], [9.36, 0.227, 24.19], [2.557, 8.72, 19.141], [5.358, 7.233, 22.615], [4.113, 0.229, 24.2], [6.774, 1.978, 23.09], [1.218, 7.292, 19.016], [10.757, 0.131, 20.524], [2.317, -0.032, 16.63], [10.61, 3.731, 22.604], [6.238, 0.294, 18.938], [10.609, 0.23, 22.608], [5.409, 1.982, 24.566], [6.683, 9.029, 20.909], [5.359, 0.233, 22.612], [1.526, 5.479, 23.09], [9.138, 0.684, 15.048], [1.5, 9.122, 20.902], [6.537, 1.935, 21.051], [10.608, 7.23, 22.605], [2.639, 7.231, 22.81], [4.137, 9.103, 20.399], [10.657, 1.982, 24.564], [8.217, 8.98, 24.614], [8.216, 5.475, 24.619], [10.627, 7.322, 17.162], [6.774, 8.979, 23.092], [8.866, 5.688, 21.106], [3.744, 1.484, 17.461], [2.966, 1.979, 24.626], [5.421, 7.42, 20.34], [5.268, 7.523, 16.976], [3.958, 9.345, 17.479], [2.967, 8.98, 24.625], [3.941, 7.008, 18.872], [4.111, 7.229, 24.202], [7.888, 0.229, 22.799], [5.359, 3.736, 22.615], [2.639, 0.229, 22.812], [1.131, 1.556, 16.126], [1.526, 1.979, 23.094], [4.022, 1.844, 20.514], [2.449, 2.136, 19.212], [1.184, 5.646, 20.884], [10.658, 8.975, 24.565], [9.362, 7.226, 24.191], [4.993, 3.515, 17.344], [8.215, 1.977, 24.613], [5.248, 0.293, 20.656], [7.99, 9.303, 19.038], [1.525, 8.978, 23.093], [5.558, 0.256, 17.054], [7.889, 3.729, 22.8], [9.07, 0.536, 19.469], [7.26, 4.685, 14.769], [4.107, 6.624, 15.46], [7.885, 7.227, 22.806], [4.111, 3.729, 24.201], [10.658, 5.476, 24.562], [9.362, 3.726, 24.189], [3.855, 3.928, 19.096], [1.718, 0.241, 18.814], [5.408, 5.48, 24.576], [1.276, 3.489, 18.612], [2.966, 5.48, 24.621], [5.353, 3.556, 20.532], [5.972, 5.347, 17.179], [5.905, 5.52, 20.776], [5.41, 8.982, 24.571], [6.772, 5.477, 23.098], [2.027, 5.242, 14.309], [3.525, 4.179, 16.206], [5.952, 9.742, 12.477], [7.568, 7.244, 12.826], [8.318, 3.827, 17.265], [6.332, 3.23, 18.876], [5.843, 9.218, 15.831], [5.976, 6.405, 13.934], [6.157, 2.091, 16.554], [9.736, 6.091, 18.72], [2.161, 5.33, 18.88], [0.505, 1.849, 13.107], [10.382, 1.893, 14.857], [4.276, 1.38, 10.476], [10.32, 8.366, 15.103], [7.867, 1.956, 18.225], [7.399, 9.879, 13.377], [7.806, 5.234, 16.314], [6.986, 7.116, 15.832], [1.808, 6.068, 16.786], [10.103, 6.613, 20.424], [9.44, 8.446, 20.254], [8.197, 9.112, 15.595], [9.009, 8.44, 17.524], [6.44, 7.906, 18.609], [5.004, 0.765, 12.894]]}, "run_times": ["melt and quench of 2 cells with the learned potential PET-MAD, 64 runs (170 atoms): 2,215 to 4,688 s each on 4 vCPUs (AMD EPYC, Intel Xeon).", "r²SCAN relaxation in VASP, 128 runs (170 atoms): 1,305 to 7,396 s each on 16 vCPUs (AMD EPYC, Intel Xeon).", "HSE06 single point in VASP, 4 runs (170 atoms): 1,923 to 3,424 s each on 16 vCPUs (AMD EPYC, Intel Xeon)."]}